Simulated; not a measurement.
{"property": "binding energies and charge levels of a defect pair", "host": "zinc-blende GaP", "formula": "GaP", "space_group": "F-43m", "defect": "Mg on a site of Ga next to N on a site of P", "symbol": "Mg_Ga–N_P", "method": "The defects' values and the gaps are calculated by DFT, and not measured. The main ones are the hybrid HSE06's, with r²SCAN's beside them where those were obtained. The program is the DFT code, a plane-wave PAW code, at 420 eV, with one mean-value k-point in each supercell. In every functional the cell is held at r²SCAN's lattice, and the host's sites and the distances between them are r²SCAN's. At each charge r²SCAN relaxed many starts in the small cell (sites, bonds made or broken, spins and random moves), and the best of those in the main cell. HSE06 then relaxed the best few at the charges that might be stable, with further starts where a carrier might settle on one atom. In the main cell the lowest states' energies add r²SCAN's change from that k-point to a 2×2×2 mesh. Charged cells have Kumagai and Oba's correction (Phys. Rev. B 89, 195205), by our own code, with the static permittivity. Band edges are the perfect crystal's in the same functional, a hybrid's from a coarse mesh plus r²SCAN's change to a fine one, and they aren't shifted to the measured gap. As a check of the size, r²SCAN's lowest structures were relaxed again in the large cell. There is no spin–orbit coupling, dispersion term or vibrational energy. Each run's spin is collinear and fixed. Open shells with no net spin were tried only on dangling bonds in a covalent crystal, or where some moments had turned over by themselves. Holes on separate anions were mostly tried only with parallel spins, so their net spin is undecided.", "known_error": "Against 60 measured levels of pairs, most of them in Si and none a deep one in an oxide, this method's HSE06 missed by 0.09 eV on average and by at most 0.42, so close levels or spins may be in the wrong order, and 14 of the 60 came out metastable or at or beyond a band's edge. Against 18 measured binding energies HSE06 missed by 0.21 eV on average and by at most 0.74, nearly always binding too strongly. Other functionals' values weren't checked against measurements. Levels in wide-gap oxides and nitrides are probably less sure, since they move with the share of exact exchange. The large cell moved about 95% of r²SCAN's levels and bindings by 0.09 eV or less, though it tends to move a layered host's further. Searching 61 defects again, with three times the random moves, found a lower state in HSE06 for 5 of them, by 0.2 to 0.5 eV, and at 7 of 183 stable charges.", "definitions": "The two parts are nearest neighbours of their kinds of site, and an interstitial lies beside its partner or on an atom beside it. A binding energy is the separate parts' energy less the pair's, so it's positive where they attract. At a fixed charge the parts share it in the cheapest way that their counted states allow, which may leave a hole (h⁺) or an electron (e⁻) to the crystal. At a given Fermi level each has its own stable charge, and electrons come and go at that level. A neutral defect is the lowest of its neutral state and its charged ones with their carriers given to the crystal, at the band's edge or self-trapped. Each charge has the lowest sites, shape and spin that were found for it, so a level may join states on unlike sites. Levels are thermodynamic. Stable charges, structures and unlabelled values are HSE06's. A level at or just beyond an edge is of a localised state, and may lie inside the real gap, above all where HSE06's is too narrow. Another functional's values are for the same charges, from its own valence band, and may lie outside its own gap. They're left out where no such state was obtained in it, or its lowest isn't counted. A state isn't counted if a carrier has over 30% of its weight spread on the far half of the atoms, so shallow, hydrogen-like levels are missing, and such a donor or acceptor shows as charged across the gap. Nor is one in which the host breaks down at an extreme charge, by joining its anions with more holes than the parts bring or by further atoms leaving their sites, though most that have a milder charge's shape do count, as do most pairs with v_O at +2. Such states weren't searched in full. A state's energy is its cell's less the perfect cell's, with its electrons exchanged at the valence band's top and no reservoir for its atoms. Its nearest atoms are in Å from its middle. An atom's moment is the spin in its share of the cell, which can be a neighbour's dangling bond's. A small v is a vacancy.", "notes_with_values_in_HSE06_unless_they_name_another_method": [], "band_gap_eV": {"HSE06": 2.24, "r2SCAN": 1.84}, "binding_energies": {"at_fixed_charge": [{"reaction": "Mg_Ga(-1) + N_P(0) → Mg_Ga–N_P(-1)", "binding_eV": {"HSE06": 0.77, "r2SCAN": 0.78, "r2SCAN_in_the_large_cell": 0.78}}], "by_fermi_level_in_HSE06": [{"fermi_level": "the valence band's top", "reaction": "Mg_Ga(-1) + N_P(0) → Mg_Ga–N_P(-1)", "binding_eV": {"HSE06": 0.77}}, {"fermi_level": "mid-gap", "reaction": "Mg_Ga(-1) + N_P(0) → Mg_Ga–N_P(-1)", "binding_eV": {"HSE06": 0.77}}, {"fermi_level": "the conduction band's bottom", "reaction": "Mg_Ga(-1) + N_P(0) → Mg_Ga–N_P(-1)", "binding_eV": {"HSE06": 0.77}}], "between_neutral_defects_in_HSE06": {"binding_eV": {"HSE06": 0.77}, "with_their_carriers_in_the_crystal": ["Mg_Ga–N_P(-1)", "Mg_Ga(-1)"]}, "further_apart_in_r2SCAN": {"charge": -1, "about": "Some pairings beyond nearest neighbours, on the nearest pair's kinds of site, each relaxed once at its spin, with no search. A negative energy means that it's bound more strongly.", "pairings": [{"sites_apart_Å": 4.52, "energy_above_the_nearest_pair_eV": {"r2SCAN": 0.83}}]}}, "stable_charges_in_HSE06": [-1], "charge_transition_levels": [], "parts_alone": {"Mg_Ga": {"stable_charges_in_HSE06": [-1], "charge_transition_levels": []}, "N_P": {"stable_charges_in_HSE06": [0], "charge_transition_levels": [], "levels_at_or_just_beyond_an_edge_in_HSE06": [{"transition": "(0/-1)", "above_valence_band_eV": {"HSE06": 2.28, "r2SCAN": 1.89, "r2SCAN_in_the_large_cell": 1.89}, "below_conduction_band_in_HSE06_eV": -0.05}]}}, "states": [{"method": "HSE06, with r²SCAN's change to the finer mesh in its energy", "charge": -1, "stable_for_fermi_levels_eV": [0.0, 2.24], "net_spin_μB": 0, "structure": "One Mg lies 0.44 Å from a 4-fold site of Ga, with 1 N at 2.11 Å and 3 P at 2.52 Å. One N lies on a 4-fold site of P, with 3 Ga at 1.99 Å and 1 Mg at 2.11 Å. Those two atoms are 2.11 Å apart.", "energy_eV": {"HSE06": 2233.374}, "of_which_Kumagai_Oba_correction_eV": 0.144, "nearest_atoms": ["Mg 0.61 0.61 -0.61", "N -0.61 -0.61 0.61", "Ga -1.71 -1.71 -0.63", "Ga -1.71 0.63 1.71", "Ga 0.63 -1.71 1.71", "P 2.21 2.21 0.51", "P 2.21 -0.51 -2.21", "P -0.51 2.21 -2.21"]}], "search": {"charges_tried": [-3, -2, -1, 0, 1], "r2SCAN_relaxations_in_the_small_cell": 205, "r2SCAN_relaxations_in_the_main_cell": 5, "HSE06_relaxations": 1}, "host_crystal": {"lattice": "relaxed in r²SCAN", "primitive_cell_Å": ["2.7255 -2.7255 0.0000", "-2.7255 0.0000 -2.7255", "2.7255 2.7255 0.0000"], "atoms_Å": ["Ga 0.0000 0.0000 0.0000", "P 1.3628 -1.3628 -1.3627"], "static_permittivity_in_r2SCAN_xx_yy_zz": [11.4, 11.4, 11.4], "supercells": {"small": {"atoms": 64, "nearest_image_Å": 10.9}, "main": {"atoms": 216, "nearest_image_Å": 16.4, "matrix": [[-3, -6, -3], [-3, 0, 3], [-3, 0, -3]], "k_point": [0.23, -0.23, -0.25]}, "large": {"atoms": 512, "nearest_image_Å": 21.8}}}, "run_times": ["search of many r²SCAN relaxations, four at a time, in the small cell, 8 runs (64 atoms): 457 to 1,180 s each on 16 vCPUs (AMD EPYC).", "r²SCAN relaxation, in the main cell, 7 runs: 4 to 8 s each on one H100.", "HSE06 band edges, in the primitive cell (2 atoms): 6 s on 32 vCPUs (AMD EPYC).", "r²SCAN band edges, in the primitive cell, 2 runs (2 atoms): 5 to 24 s each on 32 vCPUs (AMD EPYC).", "HSE06 relaxation, in the main cell, 2 runs: 10 to 12 s each on one H100.", "r²SCAN single point, in the main cell on 2×2×2 k-points, 4 runs: 7 to 8 s each on one H100.", "r²SCAN single point, in the main cell: 4 s on one H100.", "r²SCAN relaxation, in the large cell, 2 runs: 11 to 18 s each on one H100."]}